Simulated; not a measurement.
{"fragment": "Al", "formula": "Al", "face": "Al₃Ta(110)", "about": "Part of a network of reactions for the thermal atomic layer deposition of Al3Ta on itself. The slab was cut from the crystal at rev-vdW-DF2's lattice (a = 3.846, c = 8.550 Å), and is 8.1 Å thick, with its lowest 57% of atoms held and Al outermost. In rev-vdW-DF2 it had the lowest surface energy of 23 endings of 9 low-index faces that aren't polar, each in its smallest cell, at chemical potentials midway between those of the film's equilibria with its two neighbouring solids. In rev-vdW-DF2's tests of this slab with Cl, CO and an adatom, a finer k-mesh than the energies' moved an energy of adsorption by up to 0.01 eV (0.7%), a wider cell (where the site was the same) by 0.01 eV (0.6%), and more held layers by 0.04 eV (2.3%), where the percentages are of those energies' mean size.", "method": "Plane-wave PAW DFT. rev-vdW-DF2 made the structures and vibrations, from starts that learned potentials proposed, and r²SCAN+rVV10, optB88-vdW and RPBE are single points on those structures. optB88-vdW is close kin to rev-vdW-DF2, so their agreement shows little, and RPBE has no dispersion, so it binds large fragments too weakly. A star marks what is adsorbed. Each fragment is alone in its cell on a clean face, where a film that grows is crowded and rough. Energies are electronic, with no zero-point energy unless they say so. The slab is Al66Ta18, with its lowest 48 atoms held, in a cell of 1.40 nm² by 22.5 Å, with a dipole correction. Its k-mesh is 2×2 shifted for structures and 3×3 for energies, which are extrapolated from a Gaussian smearing of 0.2 eV. Each energy had a search for lower electronic states. rev-vdW-DF2's also tested for a magnet, and the other methods have spin only where it found one. Free molecules and solids were relaxed in rev-vdW-DF2 too, in cells and meshes of their own, and each method has one cutoff for them and the slab. Atoms count as bonded within 1.22 times the sum of their covalent radii plus 0.1 Å, and hollows of different stacking aren't told apart. Wavenumbers are with the slab held still, so by the reduced mass the stretch of a bond to one of its atoms is too low, by up to about half where that atom is much the lighter.", "search": "The learned potential PET-MAD relaxed 32 starts, which were made by docking it at random sites. Another learned potential relaxed 48 more starts. DFT relaxed 2 of the proposed structures.", "known_errors": ["Against 9 binding energies of H, O and small molecules on Ru, Rh and Ir, derived from measurements, the mean absolute error was 0.33 eV (29% of the mean size) in rev-vdW-DF2, 0.49 (43%) in r²SCAN+rVV10, 0.33 (29%) in optB88-vdW and 0.29 (25%) in RPBE. In rev-vdW-DF2, all of them were too strong. RPBE's error is mostly that of NH₃ and two alkanes, which it binds too weakly or not at all. In rev-vdW-DF2, 7 differences between them of over 0.2 eV (0.61 on average) were 25% off, and 100% had the right sign. So rev-vdW-DF2 missed our pass mark (0.2 eV and 25%, with differences under 50% off and 85% right in sign). Trends between faces are barely tested. No measured case had a halogen, a precursor or a large ligand, or was on Mo or a compound.", "A random 75 early fragments were searched again, about three times as hard and from another seed. In rev-vdW-DF2 that found a state over 0.1 eV lower (3% of a mean formation energy) in 6 of them, by at most 0.8 eV. The larger ones among them had had about 50 to 65 starts on PET-MAD, where later ones have 112."], "formation_energy_eV": {"reaction": "Al(solid) → Al*", "rev-vdW-DF2": 0.25, "r²SCAN+rVV10": 0.34, "optB88-vdW": 0.22, "RPBE": 0.25, "range": "0.12 eV, 45% of their mean size (0.12 eV without RPBE)", "signs": "agree"}, "in_rev-vdW-DF2": {"bonded": "Al to 5 Al", "bonds_to_the_slab_Å": {"Al1–Al(s)": [2.67, 2.85, 2.85, 2.85, 2.85]}, "bader_charge_e": 0.01, "work_function_eV": {"clean": 4.01, "with_it": 4.09}, "largest_move_of_a_slab_atom_Å": 0.25, "wavenumbers_cm-1": "91 200 202", "structure_Å": "Al1 0.00 0.00 1.37; Al(s) 0.00 0.00 -1.30; Al(s) -1.35 -2.13 0.05; Al(s) 1.34 2.14 0.05; Al(s) 1.35 -2.14 0.05; Al(s) -1.35 2.14 0.05"}, "run_times": ["a search for a fragment's poses with the learned potential PET-MAD (85 atoms): 61 s on 16 vCPUs (AMD EPYC).", "relaxations with a learned potential, and not DFT (85 atoms): 5 s on one shared H100.", "rev-vdW-DF2 relaxation of a slab, 3 runs (84 to 85 atoms): 35 to 240 s each on 16 vCPUs (AMD EPYC, Intel Xeon).", "rev-vdW-DF2 single point on a slab, with a search for lower electronic states, 3 runs (84 to 85 atoms): 15 to 180 s each on 16 vCPUs (AMD EPYC).", "r²SCAN+rVV10 single point on a slab, with a search for lower electronic states, 2 runs (84 to 85 atoms): 89 to 97 s each on 16 vCPUs (AMD EPYC).", "optB88-vdW single point on a slab, with a search for lower electronic states, 2 runs (84 to 85 atoms): 43 to 72 s each on 16 vCPUs (AMD EPYC, Intel Xeon).", "RPBE single point on a slab, with a search for lower electronic states, 2 runs (84 to 85 atoms): 25 to 64 s each on 16 vCPUs (AMD EPYC, Intel Xeon).", "rev-vdW-DF2 force constants of an adsorbate by finite differences in the DFT code (85 atoms): 61 s on 16 vCPUs (AMD EPYC)."]}